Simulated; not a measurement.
{"formula": "NaPb2GaO6", "space_group": "R3", "property": "spin–orbit splittings at the band edges", "method": {"name": "r²SCAN with spin–orbit coupling", "program": "dft", "known_error": "In our tests on 11 semiconductors with no atom heavier than tellurium, r²SCAN's split-off energies were typically 5% under the measured ones (in Carrier and Wei, arXiv:cond-mat/0403409), while its gaps are usually too narrow, and its spin splittings have had only one test against measurement (Sakano et al., arXiv:1205.3005)."}, "notes": ["The bands, and so the gap, were made self-consistent with spin–orbit coupling, with no atom moved.", "Coordinates of k are in the reciprocal axes of the conventional cell."], "caution": "Some of these results are doubtful; see the notes after them.", "values": {"r²SCAN_gap_without_the_coupling_eV": 0.83, "r²SCAN_gap_with_the_coupling_eV": 0.84, "valence_top_at": "near k = (0.52, −0.46, 0.98)", "conduction_bottom_at": "Γ", "valence_spin_splitting_meV": 4, "valence_spin_splitting_coefficient_α_eV_Å": "under 0.05", "conduction_spin_splitting_meV": 0, "conduction_spin_splitting_coefficient_α_eV_Å": 0.06}, "structure": {"cell": {"a": 5.463, "c": 14.597}, "sites": [["Na", "3a", 0, 0, 0], ["Pb", "3a", 0, 0, 0.2157], ["Pb", "3a", 0, 0, 0.7209], ["Ga", "3a", 0, 0, 0.5139], ["O", "9b", 0.027, 0.3349, 0.1164], ["O", "9b", 0.0631, 0.6801, 0.2729]], "relaxed_in": "r²SCAN", "starting_structure": "a calculated one from the Alexandria database"}, "ground_state": {"method": "r²SCAN", "program": "dft", "energy_above_hull_meV_per_atom": 21, "magnetic_order": "none"}, "notes_on_the_results": {"notes": ["r²SCAN's gap with the coupling, 0.84 eV, is well under HSE06's with spin–orbit coupling, 1.55, which can make the spin splittings many times too large.", "Without the coupling, neither edge is a threefold level that lies clear of the other bands, so no split-off energy is given.", "Spins at the valence edge: the band's two branches lie 4.5 meV apart. The edge lies 0.076 Å⁻¹ from the zone-boundary point k = (0, 0.5, 1), where time reversal makes them meet, and 1.0 meV higher than the band there. Near that point they have no splitting that is linear in k, or one with a coefficient under 0.05 eV Å. The fit gives about 0.043, which is too small to be resolved here.", "Spins at the conduction edge: the band's two branches lie within 1 meV of each other. Near Γ they part by 2αk, with a linear coefficient α of 0.06 eV Å across [0 0 1] and next to nothing along it. The spins circle round the point at right angles to k, in Rashba's pattern. Their component along any one axis makes up at most 50% of their squared length, with each direction of k weighted by its splitting squared. Rashba's pattern makes up 96% of the spins' squared length, with the same weights.", "The remaining notes are on the crystal's structure and ground state.", "At its size, the gap in r²SCAN is typically 20 to 40% too narrow, by our tests, and can be under half the real one."]}, "run_times": {"this_property": ["r²SCAN+SOC single point with band energies (10 atoms, 5×5×5 k-mesh, with a search for the band edges over many further k-points): 9 s on 16 vCPUs (AMD EPYC)."]}}